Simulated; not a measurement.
{"formula": "Li4TiIrO6", "space_group": "C2", "property": "magnetic ground state among collinear orders", "method": {"name": "r²SCAN", "program": "The DFT code, and the DFT code for spin–orbit coupling, in r²SCAN's locally collinear form", "known_error": "On insulators without a U in our tests, it told rightly whether a magnet has a net moment or is an antiferromagnet in 124 of 135, missed measured ordered moments by 0.4 μB on average, and gave an order to 9 of 22 that really have none. Its competing phases and elements may have used any of our builds. Put on one zero, their energies agreed within 0.13 meV per atom in nine of ten, but about one magnetic run in fifty ended in another state."}, "notes": ["The moments are spins alone, and a site's is that within a sphere whose radius is about 0.4 of its atom's shortest bond. That holds only a third to three quarters of a 4d or 5d ion's spin.", "A label such as O1 counts that element's sites, in the structure's order.", "The values with spin–orbit coupling rest on a further run, with no atom moved and the spins started along c. All the others leave it out.", "The magnetic orders were compared without spin–orbit coupling, which is strong on Ir, and can change which is lowest."], "caution": "Some of these results are doubtful; see the notes after them.", "values": {"magnetic_order": "ferromagnetic", "kind_of_order_is_decided_in_this_method": false, "net_moment_μB_per_formula_unit": 1.0, "magnetisation_T": 0.11, "site_moments_μB": {"Ir": 0.47, "O1": [0.09, 0.0], "O2": [0.07, 0.0], "O3": [0.09, 0.06]}, "with_spin_orbit": {"sizes_of_spin_moments_μB": {"Ir": 0.3}, "net_spin_moment_μB_per_formula_unit": 0.64}, "without_it_on_the_same_k_points": {"sizes_of_spin_moments_μB": {"Ir": 0.47}, "net_spin_moment_μB_per_formula_unit": 1.0}, "list_of_orders_from_another_structure_or_filling": [{"order": "parallel spins", "energy_meV_per_magnetic_atom": 0}, {"order": "spins opposed in none of the Ir–Ir pairs at 5.03 Å, none at 5.06 Å and all at 5.12 Å", "energy_meV_per_magnetic_atom": 0.6}, {"order": "spins opposed in half of the Ir–Ir pairs at 5.03 Å, all at 5.06 Å and all at 5.12 Å", "energy_meV_per_magnetic_atom": 2.6}, {"order": "spins opposed in half of the Ir–Ir pairs at 5.03 Å, none at 5.06 Å and none at 5.12 Å", "energy_meV_per_magnetic_atom": 4.4}, {"order": "spins opposed in all of the Ir–Ir pairs at 5.03 Å, none at 5.06 Å and all at 5.12 Å", "energy_meV_per_magnetic_atom": 23}]}, "structure": {"cell": {"a": 5.036, "b": 8.716, "c": 5.118, "beta": 109.04}, "sites": [["Li", "2a", 0, 0, 0], ["Li", "2a", 0, 0.3186, 0], ["Li", "2a", 0, 0.6568, 0], ["Li", "2b", 0, 0.1593, 0.5], ["Ti", "2b", 0, 0.8232, 0.5], ["Ir", "2b", 0, 0.4933, 0.5], ["O", "4c", 0.2347, 0.6627, 0.7395], ["O", "4c", 0.243, 0.8292, 0.2682], ["O", "4c", 0.2479, 0.9845, 0.7317]], "relaxed_in": "r²SCAN", "starting_structure": "a calculated one from the Open Quantum Materials Database"}, "ground_state": {"method": "r²SCAN", "program": "The DFT code, and the DFT code for spin–orbit coupling, in r²SCAN's locally collinear form", "energy_above_hull_meV_per_atom": 27}, "notes_on_the_results": {"notes": ["By their coarse meshes of k-points, the list's energies can be several meV off.", "The runs in the list of orders had another structure, spin state or filling of the orbitals than the ground state, so their energies don't measure the coupling of its spins.", "The magnetic order is undecided, since an order that lay near or below parallel spins in rougher runs has no final run on this structure. The values are for the lowest that has one.", "This is the lowest state found from 12 collinear starts. The list's distances and energies, per Ir, are from rougher runs with fewer k-points, on the structure to which parallel spins first relaxed. With the two compared states relaxed and with the full k-points, the best other state (spins opposed in half of the pairs at 5.03 Å, all at 5.06 Å and none at 5.12 Å) lies 2.0 meV per Ir higher. The list leaves out further states, from +5.0 up.", "Parallel spins gain 63 meV per Ir by a distortion that changes the crystal's symmetry, to which an opposed order led.", "A distortion to a lower symmetry strains the crystal by up to 0.4% and shifts atoms by up to 0.06 Å, which is averaged out in the structure that is given. Before that averaging, Ir has 6 O at 2.00 to 2.07 Å.", "Another order, which lay 0.6 meV per Ir above parallel spins in the rougher runs, has no final run on this state's structure. So their lead may be smaller.", "Without a U, the gap in r²SCAN of a compound with moments on an open d shell can be several times too narrow.", "The two runs' gaps are 0.33 eV with the coupling and 0.27 eV without it. The gap with the coupling is given as it stands, so its difference from the ground state's own gap includes the change of PAW data. The spins' common axis was held where it started, and another may be lower in energy.", "With spin–orbit coupling, Ir's spin density can point many ways within each atom, and r²SCAN has no unique form for that. The run with it takes the locally collinear form, which follows the spin's direction at each point. The gap and Ir's spin can depend strongly on that choice, and on the code. The projected form, which is the DFT code's default and takes only the spin along one axis, tends to give narrower gaps, and the multicollinear form wider ones. None is known to be the most accurate.", "The integral of the spin density's size, whatever its direction, is 1.05 μB per formula unit with the coupling and 1.10 without it."]}}